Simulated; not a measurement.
{"formula": "MnAgAu2", "space_group": "I-4m2", "property": "altermagnetism and spin splitting", "method": {"name": "r²SCAN", "program": "dft", "known_error": "Its classing of a given order agreed with a second analysis for all 137 antiferromagnets in our tests, so it is as sure as the calculated order and structure."}, "notes": ["The values leave out spin–orbit coupling.", "The remaining notes are on the crystal's structure and ground state.", "A non-collinear magnetic order, of which none was calculated, may be lower.", "r²SCAN can give a metal moments that are too large, or that the real one lacks, and can choose the wrong order."], "caution": "The crystal's structure or ground state is in some doubt; see the notes after the results.", "values": {"is_altermagnet": false, "largest_spin_moment_within_a_sphere_μB": 4.34}, "structure": {"cell": {"a": 4.04, "c": 8.292}, "sites": [["Mn", "2a", 0, 0, 0], ["Ag", "2c", 0, 0.5, 0.25], ["Au", "2b", 0, 0, 0.5], ["Au", "2d", 0, 0.5, 0.75]], "relaxed_in": "r²SCAN", "starting_structure": "a calculated one from the Alexandria database"}, "ground_state": {"method": "r²SCAN", "program": "dft", "energy_above_hull_meV_per_atom": 48, "magnetic_order": "antiferromagnetic"}, "notes_on_the_results": {"notes": ["In the calculated order, spins are opposed in 1/4 of the Mn–Mn pairs at 4.04 Å and in 1/4 at 5.04 Å. The real crystal's pattern can be another.", "It isn't an altermagnet, since a translation takes one spin's atoms to the other's, which makes the two spins' bands the same at every k-point. None of the orders that were searched is one.", "The remaining notes are on the crystal's structure and ground state.", "In its magnetic order, a distortion strains the crystal by up to 0.3%, which is averaged out in the structure that is given."]}}